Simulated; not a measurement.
{"formula": "Ca3Pt8Ge", "space_group": "R3m", "property": "orbital make-up of the electronic states", "method": {"name": "r²SCAN, with Löwdin's projections of the states", "program": "our DFT code", "known_error": "In our tests on 61 crystals, our DFT code and VASP agreed within 0.05 eV on a centre and 1 point on a share nine times in ten, but another choice of orbitals often changes a share by 10 to 60% of itself, and typically moves a centre by 0.1 eV, or by 0.3 for an early metal's d and 0.7 for a metal's p."}, "notes": ["Our DFT code projects the states on free atoms' orbitals, made orthogonal by Löwdin's method, and our own script averages over energy, so counts and shares are approximate.", "A shell's centre is the mean energy of the middle 80% of its filled states, over all its element's atoms, and its marks are the means around their 10% and 90% points. Its count includes its share of the bonds, so a formally empty shell has one too.", "Energies are from the Fermi level, and states are counted down to −12 eV, or −17 for Ge 4s and Ge 4p. A shell may have gaps between its marks, so its centre is a mean and needn't be a level. Weight in a distant band can pull a mark far out, and the centre too.", "Densities of states are of both spins, and are converged to about 5%, except beside narrow peaks and in dips. Those at the Fermi level are averaged over about 0.1 eV, so beside a steep edge they take in its tail.", "The rest of the states lies in shells that aren't named, such as most elements' outer s, or in no orbital, as between the atoms. Most metals' empty p shells aren't projected on, so their neighbours' counts and shares take in part of that weight.", "The empty d shell of Ca is projected on for the shares, and not for the counts.", "The d shell of Ca is wide enough to take in part of the neighbours' states, so its weight at the Fermi level can be too high.", "These states are calculated without spin–orbit coupling, which would split Pt 5d."], "values": {"filled_shells": {"Pt 5d": {"electrons_per_atom": 9.1, "centre_eV": -3.32, "lower_mark_eV": -5.5, "upper_mark_eV": -1.3}, "Ge 4s": {"electrons_per_atom": 1.8, "centre_eV": -8.21, "lower_mark_eV": -10.4, "upper_mark_eV": -1.7}, "Ge 4p": {"electrons_per_atom": 2.7, "centre_eV": -3.85, "lower_mark_eV": -6.3, "upper_mark_eV": -0.5}}, "states_at_the_fermi_level_per_eV_per_atom": 0.59, "mean_states_per_eV_per_atom_in_ranges_from_the_fermi_level": {"−1.5 to 0 eV": 0.64, "−0.3 to 0 eV": 0.52, "0 to 0.3 eV": 0.54, "0 to 1.5 eV": 0.41}, "shares_at_the_fermi_level_percent": {"Pt 5d": 55, "Ge 4p": 13, "Ca 3d": 10, "the rest": 22}, "states_at_the_fermi_level_per_eV_per_atom_of_its_element": {"Ca 3d": 0.23, "Pt 5d": 0.49, "Ge 4s": 0.024, "Ge 4p": 0.9}}, "structure": {"cell": {"a": 5.413, "c": 26.495}, "sites": [["Ca", "3a", 0, 0, 0], ["Ca", "3a", 0, 0, 0.1321], ["Ca", "3a", 0, 0, 0.5208], ["Pt", "3a", 0, 0, 0.317], ["Pt", "3a", 0, 0, 0.8195], ["Pt", "9b", 0.164, 0.836, 0.4035], ["Pt", "9b", 0.1671, 0.8329, 0.9015], ["Ge", "3a", 0, 0, 0.6626]], "relaxed_in": "r²SCAN", "starting_structure": "a calculated one from the Alexandria database"}, "ground_state": {"method": "r²SCAN", "program": "our DFT code", "energy_above_hull_meV_per_atom": 76, "magnetic_order": "none"}, "notes_on_the_results": {"notes": ["Within 1.5 eV of the Fermi level the density of states, per eV and atom and averaged over about 0.1 eV, is highest (1.43) at −1.35 eV. Within 1.5 eV of the Fermi level it is lowest (0.14) at +1.20 eV."]}, "run_times": {"this_property": ["Our DFT code, r²SCAN single point with density of states, 2 runs (12 atoms, 8×8×8 k-mesh, 14×14×14 k-mesh for the density of states): 2.3 to 2.9 min each on 16 vCPUs (Intel Xeon).", "Of these, the runs added for the analysis of the shells (methods run: r²SCAN) used 37 vCPU-minutes.", "Of these, the runs added for the analysis of the Fermi level (methods run: r²SCAN) used 47 vCPU-minutes.", "A calculation may also rest on runs that weren't added for it."]}}